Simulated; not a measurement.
{"formula": "CoAl", "space_group": "Pm-3m", "property": "relaxed structure and ground state", "method": {"name": "PBE", "program": "VASP 6.6.1", "in_general": "The crystal is relaxed with density functional theory in VASP, a plane-wave PAW code, using PBE, a GGA functional, with spin. DFT starts from a learned potential's guess (PET-MAD or PET-OMat) where that lies near the starting structure, and from the starting structure too where the guess goes far. A few collinear magnetic orders are tried wherever a moment survives, and the relaxation keeps the starting symmetry unless such an order lowers it. All this is at 0 K, for perfectly ordered crystals, without zero-point energy, spin–orbit coupling, a Hubbard U or long-range dispersion forces. VASP gives the energies, forces and stresses, and our own optimiser moves the atoms and the cell, with the stress corrected for the finite cutoff."}, "values": {"volume_Å3_per_atom": 11.61, "density_g_per_cm3": 6.15, "formation_energy_eV_per_atom": -0.594, "band_gap_eV": 0.0, "magnetic_order": "none"}, "structure": {"cell": {"a": 2.853}, "sites": [["Co", "1a", 0, 0, 0], ["Al", "1b", 0.5, 0.5, 0.5]], "relaxed_in": "PBE", "starting_structure": "a calculated one from the Open Quantum Materials Database", "before_relaxation": {"space_group": "Pm-3m", "cell": {"a": 2.82}, "sites": [["Co", "1a", 0, 0, 0], ["Al", "1b", 0.5, 0.5, 0.5]]}}, "notes_on_the_results": {"notes": ["Relaxed CoAl: space group Pm-3m, 2 atoms in the primitive cell, 11.61 Å³ per atom, 6.15 g/cm³", "Neighbours: Co has 8 Al at 2.47 Å and 6 Co at 2.85 Å. Al has 8 Co at 2.47 Å and 6 Al at 2.85 Å.", "Formation energy: −0.594 eV per atom, from ferromagnetic hcp Co (space group P6_3/mmc) and fcc Al (space group Fm-3m).", "Magnetism: no moments. No lower state came from starting with parallel or opposed spins. The first, coarse run had moments, which died in the relaxation.", "Band gap (PBE): none, so it is a metal. The density of states at the Fermi level, averaged over about 0.1 eV, is 0.38 per eV per atom."]}, "run_times": {"this_calculation": ["VASP, PBE single point, 7 runs (light settings): from 5 s (2 atoms, 2,048 k-points) to 36 s (4 atoms, 1,024 k-points, spin-polarised) on 16 vCPUs, summing to 1.7 min.", "The learned potential PET-OMat, finite-difference Hessian to precondition DFT's relaxation, 3 runs (2 atoms): 7 to 9 s each on 4 vCPUs (AMD EPYC), summing to 25 s.", "VASP, PBE relaxation, 3 runs (2 atoms, 2 steps): from 11 s (4,394 k-points) to 19 s (2,048 k-points, spin-polarised) on 16 vCPUs (AMD EPYC), summing to 49 s.", "VASP, PBE single point with band energies (2 atoms, 2,048 k-points, bands at 176 k-points): 9 s on 16 vCPUs (AMD EPYC).", "Together these used 45 vCPU-minutes."]}}